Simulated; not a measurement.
{"formula": "SrAg2GeSe2S2", "space_group": "C2", "property": "band gap under pressure", "method": {"name": "r²SCAN, from cells of slightly less and more volume with the shape and atoms relaxed, at 0 K", "program": "dft", "known_error": "In our tests of r²SCAN on nine mostly stiff crystals without moments, the gap's dE/d ln V was on average 1.0 eV from the measured one and its dE/dP 7 meV per GPa, though a soft crystal's error per GPa can be many times that."}, "notes": ["The remaining notes are on the crystal's structure and ground state.", "r²SCAN puts Cu's and Ag's filled d levels too high, so such a compound's gap is typically 0.6 to 1.1 eV too narrow, and can close."], "structure": {"cell": {"a": 10.447, "b": 7.096, "c": 6.952, "beta": 131.37}, "sites": [["Ag", "4c", 0.1927, 0, 0.207], ["Sr", "2a", 0, 0.4992, 0], ["Ge", "2b", 0, 0.0142, 0.5], ["Se", "4c", 0.1662, 0.8131, 0.8604], ["S", "4c", 0.1661, 0.1918, 0.4793]], "relaxed_in": "r²SCAN", "starting_structure": "a calculated one from the Open Quantum Materials Database"}, "values": {"gap_slope_with_pressure_meV_per_GPa": -32.9, "gap_slope_with_log_volume_eV": 1.33, "least_direct_gap_slope_with_log_volume_eV": 2.12, "hydrostatic_bulk_modulus_GPa": 40.5}, "ground_state": {"method": "r²SCAN", "program": "dft", "energy_above_hull_meV_per_atom": 8, "band_gap_eV": 0.57, "magnetic_order": "none"}, "notes_on_the_results": {"notes": ["With 2% less and more volume (steps of 0.02 in ln V), and the shape and atoms relaxed, the pressure changes by +0.86 and −0.76 GPa, which is a bulk modulus of 40.5 GPa. Each 1% of volume changes a by 0.24%, b by 0.51% and c by 0.03%, and the angles too.", "The r²SCAN gap changes by −24 meV when squeezed and by +30 meV when stretched, so dE/d ln V is 1.33 eV and dE/dP is −32.9 meV per GPa.", "The least direct gap changes by −40 meV when squeezed and by +45 meV when stretched, so its dE/d ln V is 2.12 eV and its dE/dP is −52.2 meV per GPa."]}, "run_times": {"this_property": ["r²SCAN relaxation in a fixed cell, 9 runs (8 atoms, 192 k-points): from 11 s (3 steps) to 34 s (4 steps) on 16 vCPUs, summing to 2.8 min.", "r²SCAN single point with band energies, 3 runs (8 atoms, 5×5×5 k-mesh, bands at 68 k-points): 40 to 41 s each on 4 vCPUs (Intel Xeon), summing to 2.0 min.", "Together these used 52 vCPU-minutes."]}}